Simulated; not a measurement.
{"formula": "CuCdGaS3", "space_group": "Cm", "property": "Raman spectrum", "method": {"name": "harmonic modes at Γ, from force constants, Born charges and Raman tensors by perturbation theory in r²SCAN, with Placzek's formula for a powder's areas at 532 nm and 300 K, off resonance", "program": "The DFT code, with our own scripts for the modes, their symmetries and their areas", "known_error": "In our tests on 40 insulators, half of 110 measured Raman lines were met within 1.4%, and nine in ten within 7%."}, "notes": ["Strongest means of largest area. Widths aren't calculated, and a narrow line may stand taller.", "Only a few kinds of bond are examined in naming a mode's motion, so it may also stretch others.", "Copper's filled 3d levels lie too high in r²SCAN, which often makes the gap far too narrow, so the electrons' response may be several times too large.", "Stability away from Γ wasn't calculated.", "The remaining notes are on the crystal's structure and ground state.", "r²SCAN puts Cu's and Ag's filled d levels too high, so such a compound's gap is typically 0.6 to 1.1 eV too narrow, and can close."], "caution": "Some of these results are doubtful; see the notes after them.", "values": {"lines_allowed_by_symmetry": 15, "strongest_line_cm-1": null, "strongest_line_percent_of_area": null, "strongest_line_efficiency_1e-9_per_cm_per_sr": null, "total_efficiency_1e-9_per_cm_per_sr": null, "lines": [{"frequency_cm-1": 58, "symmetry": "A″", "area_percent_of_strongest": null, "kinetic_energy_and_motion": "Cd 46%, Cu 34%, S 17%"}, {"frequency_cm-1": 86, "symmetry": "A″", "area_percent_of_strongest": null, "kinetic_energy_and_motion": "Ga 53%, Cu 24%, S 17%"}, {"frequency_cm-1": 90, "symmetry": "A′", "area_percent_of_strongest": null, "kinetic_energy_and_motion": "Cu 51%, Cd 35%"}, {"frequency_cm-1": 94, "symmetry": "A′", "area_percent_of_strongest": null, "kinetic_energy_and_motion": "Cd 38%, Cu 36%, Ga 17%"}, {"frequency_cm-1": 151, "symmetry": "A′", "area_percent_of_strongest": null, "kinetic_energy_and_motion": "Ga 34%, Cu 34%, Cd 17%"}, {"frequency_cm-1": 152, "symmetry": "A′", "area_percent_of_strongest": null, "kinetic_energy_and_motion": "Cu 36%, Cd 27%, Ga 25%"}, {"frequency_cm-1": 241, "symmetry": "A″", "area_percent_of_strongest": null, "kinetic_energy_and_motion": "S 74%"}, {"frequency_cm-1": 259, "symmetry": "A′", "area_percent_of_strongest": null, "kinetic_energy_and_motion": "S 79%"}, {"frequency_cm-1": 267, "symmetry": "A″", "area_percent_of_strongest": null, "kinetic_energy_and_motion": "S 82%; stretches Cu–S"}, {"frequency_cm-1": 268, "symmetry": "A′", "area_percent_of_strongest": null, "kinetic_energy_and_motion": "S 91%"}, {"frequency_cm-1": 275, "symmetry": "A′", "area_percent_of_strongest": null, "kinetic_energy_and_motion": "S 76%, Ga 15%"}, {"frequency_cm-1": 285, "symmetry": "A″", "area_percent_of_strongest": null, "kinetic_energy_and_motion": "S 82%; stretches Ga–S"}, {"frequency_cm-1": 314, "symmetry": "A′", "area_percent_of_strongest": null, "kinetic_energy_and_motion": "S 94%"}, {"frequency_cm-1": 355, "symmetry": "A′", "area_percent_of_strongest": null, "kinetic_energy_and_motion": "S 83%, Ga 17%; stretches Ga–S"}, {"frequency_cm-1": 372, "symmetry": "A′", "area_percent_of_strongest": null, "kinetic_energy_and_motion": "S 77%, Ga 22%; stretches Ga–S"}], "optical_modes_by_where_symmetry_allows_them": {"Raman and infrared": "10A′ + 5A″"}, "mean_electronic_permittivity": 7.17}, "structure": {"cell": {"a": 12.859, "b": 3.847, "c": 5.548, "beta": 115.39}, "sites": [["Cu", "2a", 0, 0, 0], ["Cd", "2a", 0.3315, 0, 0.3166], ["Ga", "2a", 0.6579, 0, 0.6318], ["S", "2a", 0.1497, 0, 0.87], ["S", "2a", 0.5075, 0, 0.2279], ["S", "2a", 0.8307, 0, 0.6121]], "relaxed_in": "r²SCAN", "starting_structure": "a calculated one, made by putting other elements into a structure from the Materials Project or the Crystallography Open Database and relaxing it with the learned potential PET-OMat"}, "ground_state": {"method": "r²SCAN", "program": "dft", "energy_above_hull_meV_per_atom": 28, "magnetic_order": "none"}, "notes_on_the_results": {"notes": ["In r²SCAN the least direct gap is only 0.57 eV, under our limit of 0.7 eV, below which a response of third order depends strongly on the gap, and may not be converged. So the lines' areas are unsettled, and nothing that rests on them counts as a value.", "By the unsettled areas, the line of largest area, at 314 cm⁻¹ and of symmetry A′, has an efficiency of 2095 × 10⁻⁹ per cm and steradian, and 20% of the area of all the transverse lines. Together, they have 10519 × 10⁻⁹ per cm and steradian.", "The line at 268 cm⁻¹ is 75% as strong as the strongest, so the calculation's error could make them change places.", "In the vibration at 314 cm⁻¹, with the largest move of an atom taken as 0.1 Å, the first-order changes of length include +0.02 to +0.07 Å for Ga–S (2.25 to 2.36 Å long, and changing most at 2.36), −0.08 to +0.01 Å for Cu–S (2.28 to 2.33 Å long, and changing most at 2.33) and −0.05 to +0.05 Å for Cd–S (2.51 to 2.58 Å long, and changing most at 2.58).", "With a least direct gap of only 0.57 eV in r²SCAN, the Raman strengths are rough, and in our test a gap of 1.2 eV gave ZnO the wrong strongest line. They grow fast as a gap narrows, so any error in the gap shows in them, and a laser of 2.33 eV that is near the real gap, or above it, gives other strengths, by resonance.", "Polar modes are given at their transverse frequencies, with only the Raman area that is scattered within about 15 cm⁻¹ of those. Their longitudinal and oblique waves scatter at other frequencies, up to 389 cm⁻¹, and are left out of the lines, the total and the shares."]}, "run_times": {"this_property": ["r²SCAN DFPT Γ-point phonons, permittivity and Born charges with their ground state (6 atoms, 320 k-points, further k-points of its own for the field's response): 63 s on 16 vCPUs (AMD EPYC).", "r²SCAN DFPT Raman tensors and χ⁽²⁾ with their ground state (6 atoms, 144 k-points, 968-point k-mesh for the density and further k-points of its own for the field's response): 5.7 min on 16 vCPUs (AMD EPYC).", "Together these used 1.8 vCPU-hours."]}}